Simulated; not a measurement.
{"material": "amorphous Ge₃₇As₃₀S₃₃", "nominal_atomic_percent": {"As": 30.0, "Ge": 37.0, "S": 33.0}, "how_its_cells_were_made": "A learned potential (a NEP) cooled 6 melts of about 100 atoms (starting temperature 1200 K) at 0.7 K/ps, under 0.3 GPa, and another, PET-MAD, annealed them. VASP, in r²SCAN+rVV10 without spin, then relaxed each glass's atoms and volume at 0 K. The melts were cooled under a load, which was chosen to bring six trial glasses near their measured densities. So fast a quench leaves more disorder than a real glass has, and the composition may really crystallise or unmix.", "cell": "Number 5 of 6. One cell's values scatter about the glass's.", "atoms_in_the_cell": {"As": 30, "Ge": 37, "S": 33}, "structure": {"method": "A learned potential's quench, last relaxed in r²SCAN+rVV10 by our DFT code.", "cubic_cell_side_angstrom": 13.332, "positions_angstrom": {"As": [[10.37, 7.89, 11.47], [3.71, 8.78, 2.21], [10.92, 7.79, 5.02], [6.58, 1.44, 7.73], [13.3, 6.62, 13.08], [7.5, 11.63, 10.04], [2.25, 5.87, 9.79], [10.28, 3.39, 13.24], [8.28, 8.02, 10.14], [7.25, 5.78, 10.75], [9.86, 3.64, 2.35], [11.28, 1.7, 3.06], [5.89, 0.59, 1.76], [13.11, 5.05, 6.76], [11.89, 9.67, 6.26], [0.33, 3.93, 2.04], [4.93, 11.27, 4.36], [9.19, 7.51, 0.29], [5.67, 11.72, 11.7], [5.92, 9.79, 1.66], [9.57, 10.08, 7.01], [7.14, 11.97, 5.07], [11.72, 5.22, 2.77], [10.15, 13.0, 2.25], [9.67, 2.05, 10.08], [0.78, 2.26, 4.49], [1.92, 6.21, 7.33], [6.2, 9.46, 12.57], [3.86, 13.18, 5.48], [4.57, 11.88, 1.95]], "Ge": [[5.06, 2.93, 4.28], [12.65, 4.24, 13.17], [0.99, 11.39, 0.43], [3.27, 3.03, 12.09], [4.9, 13.02, 7.76], [1.48, 10.06, 8.79], [11.41, 7.29, 1.35], [7.58, 0.8, 9.81], [10.81, 10.27, 11.98], [4.01, 8.45, 12.04], [11.56, 6.6, 8.06], [5.96, 4.96, 2.64], [3.07, 4.15, 6.69], [8.56, 5.22, 12.86], [0.01, 6.55, 10.52], [6.91, 0.15, 12.92], [10.9, 0.25, 11.2], [11.4, 9.2, 3.05], [12.09, 11.39, 4.25], [9.89, 1.81, 5.07], [0.87, 1.47, 6.81], [2.38, 0.93, 1.34], [1.93, 11.7, 5.75], [1.64, 5.99, 1.79], [7.05, 7.64, 4.91], [13.24, 1.07, 11.65], [4.13, 6.43, 1.57], [7.82, 13.32, 3.15], [12.76, 6.33, 4.72], [9.25, 7.75, 7.86], [3.07, 8.23, 9.73], [4.75, 9.2, 6.63], [10.71, 1.89, 7.9], [5.67, 3.59, 8.72], [9.4, 13.22, 13.21], [8.29, 9.81, 4.88], [1.93, 13.13, 10.86]], "S": [[6.94, 4.09, 0.73], [2.32, 9.58, 6.57], [4.45, 6.31, 12.68], [8.97, 10.99, 12.98], [7.79, 1.96, 4.31], [9.21, 9.91, 2.85], [4.83, 7.69, 8.45], [3.3, 12.24, 9.27], [12.75, 8.3, 9.17], [7.7, 6.55, 6.77], [0.07, 0.67, 0.51], [5.28, 4.32, 6.32], [10.09, 3.54, 6.48], [4.84, 7.54, 4.89], [0.56, 3.26, 11.53], [10.25, 0.15, 6.55], [1.14, 7.29, 3.6], [7.64, 6.44, 3.1], [11.6, 5.24, 9.92], [0.43, 12.61, 7.14], [12.82, 2.12, 8.49], [3.09, 3.2, 1.03], [1.06, 11.32, 3.77], [2.58, 3.7, 4.53], [6.22, 11.2, 8.2], [6.52, 1.87, 11.52], [2.52, 9.1, 0.3], [3.36, 0.6, 12.45], [1.18, 11.15, 11.46], [11.18, 11.6, 10.19], [2.73, 2.27, 7.91], [7.87, 4.36, 9.14], [12.23, 10.35, 0.39]]}}, "density": {"method": "The volume that VASP's r²SCAN+rVV10 gave after the learned potential's quench.", "known_error": "It was about 4% under the measured density in 32 chalcogenide glasses and films.", "g_per_cm3": 4.2}, "thermal_conductivity": {"method": "Calculated by the harmonic theory of Allen and Feldman, in r²SCAN+rVV10 without spin, by our plane-wave PAW DFT code. That relaxed the cell's atoms again at its volume, to 0.003 eV/Å, and found its force constants by perturbation theory, at 300 eV and Γ. They were interpolated to 4×4×4 wavevectors, with the long-ranged forces of the Born charges. A mode's diffusivity sums its couplings to the others by the heat flux, and we gave that sum's delta function a Gaussian's standard deviation of 0.55 meV, which is four spacings of the lower half of the modes. The modes have Bose–Einstein statistics, and the structure is frozen at every temperature. Anharmonicity, the long free paths of sound waves, any electrons' heat and a film's interfaces are left out.", "known_error": "It usually reads low, and it failed its check on changes. For about 35 chalcogenide glasses and films at room temperature, it gave a median of about 0.75 of the measured value, and 0.6 to 1.15 for eight in ten. Most bulk selenides read about 0.7, as did Ge₂Sb₂Te₅, the best-measured film, while one laboratory's films and two Te-rich glasses mostly read high. It followed the changes among bulk Ge–Ga–Se glasses, but among like tellurides it did worse than assuming none. Other temperatures are unchecked, and many such glasses soften or crystallise below 600 K.", "at_300_k_w_per_m_k": 0.243, "along_x_y_and_z_at_300_k_w_per_m_k": [0.242, 0.208, 0.279], "by_temperature_w_per_m_k": {"100 K": 0.206, "150 K": 0.226, "200 K": 0.235, "250 K": 0.24, "300 K": 0.243, "400 K": 0.246, "500 K": 0.247, "600 K": 0.248}}, "dielectric_response": {"method": "Perturbation theory in r²SCAN+rVV10 by our DFT code, on one shifted k-point, with the ions' part from the harmonic modes at Γ. One soft mode can dominate that part in a cell.", "known_error": "These weren't checked against measurements, and defect levels in a quenched cell's gap can inflate them. In 99 chalcogenide cells the electronic constant was a median 6% above that of a method in VASP, and the static one 9%. In this cell, the program warned that the k-points may be too few for this response.", "electronic_dielectric_constant": 12.4, "static_dielectric_constant": 18.6, "mean_born_charges_e": {"As": -0.24, "Ge": 2.1, "S": -2.13}}, "run_times": ["r²SCAN+rVV10 relaxation, perturbation theory with a field and Allen–Feldman sums in our DFT code (100 atoms): 683 s on 16 vCPUs (AMD EPYC)."]}